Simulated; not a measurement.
{"formula": "BeSnAsP", "space_group": "I2_12_12_1", "property": "refractive index and optical absorption", "method": {"name": "r²SCAN by independent particles, moved to HSE06's gap, without excitons, local fields, phonons or spin–orbit coupling", "program": "dft", "known_error": "In our tests on 54 crystals with direct gaps over 1.2 eV, it missed the refractive index measured below the gap by 3% on average, while Abbe numbers were about a quarter too high, and absorption near the edge was often only half the measured."}, "notes": ["The onsets share the error of HSE06's gap. In our tests on 150 semiconductors to which it gave 1 to 4 eV, HSE06 missed the measured gap by 0.3 eV on average, and was up to about 1 eV too narrow in ionic ones."], "caution": "Some of these results are doubtful; see the notes after them.", "values": {"refractive_index_at_long_wavelengths": 3.2, "electronic_permittivity": 10.2, "refractive_index_at_589_nm": 3.74, "refractive_index_at_589_nm_by_polarisation": {"along a": 3.85, "along b": 3.81, "along c": 3.56}, "birefringence_at_long_wavelengths": 0.145, "birefringence_at_589_nm": 0.285, "abbe_number": null, "onset_of_direct_absorption_at_1_per_μm_eV": 2.16, "onset_above_band_gap_eV": 0.78, "onset_of_direct_absorption_at_10_per_μm_eV": 2.6, "direct_absorption_at_589_nm_per_μm": 0.72, "efficiency_of_an_ideal_solar_cell_0.5_μm_thick_by_direct_absorption_percent": 12.7}, "structure": {"cell": {"a": 5.51, "b": 5.507, "c": 11.087}, "sites": [["Be", "4c", 0, 0.25, 0.132], ["Sn", "4c", 0, 0.25, 0.6268], ["As", "4b", 0.25, 0.4431, 0], ["P", "4a", 0.2026, 0, 0.25]], "relaxed_in": "r²SCAN", "starting_structure": "a calculated one from the Open Quantum Materials Database"}, "ground_state": {"method": "r²SCAN", "program": "dft", "energy_above_hull_meV_per_atom": 8, "magnetic_order": "none"}, "notes_on_the_results": {"notes": ["Every transition is moved up by 0.35 eV, which makes the least direct gap 1.55 eV, as in HSE06. The band gap in HSE06 is 1.38 eV, and without phonons nothing is absorbed between the two.", "The transition across r²SCAN's least direct gap, at Γ, is weak: its Kane energy 2|p|²/m is 0.01 eV, as a mean over polarisations (0.00 along a, 0.04 along b and 0.00 along c). The first transition at that point whose mean Kane energy is 1 eV or more lies 0.48 eV higher.", "Direct absorption that is under 1 per μm, but can still matter in a thick piece, begins at the least direct gap of 1.55 eV.", "Some polarisation reaches 1 per μm at 2.05 eV, and at 2.26 eV all of them do, a spread of 0.20 eV. By axis, it is first reached at 2.05 eV along a, 2.19 eV along b and 2.26 eV along c.", "Up to 9 eV, the mean ε₂, smoothed, has a peak of 24 at 4.7 eV.", "Light of 589 nm lies above the direct gap, so the index there is the real part of a complex one, which we haven't tested and which can change fast with the wavelength. The mean index rises by 0.6692 from 656 to 486 nm, for an Abbe number of 4.1, which doesn't count, since the crystal absorbs at or near those wavelengths.", "Sunlight (AM1.5G) offers 33.7 mA/cm² above the band gap of 1.38 eV, of which a film 500 nm thick on a mirror, with no reflection at its front, absorbs 13.0. With only the radiative loss of a perfect absorber with that gap, a film's efficiency would be 12.7%.", "Spin–orbit coupling, which is left out, narrows the least direct gap by 0.05 eV, and may move the onsets by as much.", "The remaining notes are on the crystal's structure and ground state.", "At its size, the gap in r²SCAN is typically 20 to 40% too narrow, by our tests, and can be under half the real one."]}, "run_times": {"this_property": ["HSE06 single point with band energies (8 atoms, 5×5×5 k-mesh, bands at 3 k-points): 87 s on 16 vCPUs (AMD EPYC).", "r²SCAN single point with independent-particle optics, 2 runs (8 atoms, 96 k-points): 20 s (1 k-point for the optics, 12 empty bands) and 3.3 min (33 empty bands) on 4 vCPUs (Intel Xeon).", "Together these used 38 vCPU-minutes."]}}